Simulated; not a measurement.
{"formula": "CaSn2N2", "space_group": "R-3m", "property": "band gap", "method": {"name": "HSE06, without phonons or spin–orbit coupling, but for the values that name the coupling", "program": "dft", "known_error": "In our tests on 150 semiconductors to which it gave 1 to 4 eV, HSE06 missed the measured gap by 0.3 eV on average, and was up to about 1 eV too narrow in ionic ones."}, "notes": ["The change that spin–orbit coupling makes to the gap is from HSE06 made self-consistent with it.", "Coordinates of k are in the reciprocal axes of the conventional cell."], "values": {"band_gap_eV": 1.86, "gap_type": "indirect", "valence_top_at": "Γ", "conduction_bottom_at": "zone-boundary point k = (0.5, 0, 0.5)", "least_direct_gap_eV": 1.92, "least_direct_gap_at": "zone-boundary point k = (0.5, 0, 0.5)", "band_gap_with_spin_orbit_eV": 1.87, "least_direct_gap_with_spin_orbit_eV": 1.92}, "structure": {"cell": {"a": 3.344, "c": 28.279}, "sites": [["Ca", "3a", 0, 0, 0], ["Sn", "6c", 0, 0, 0.2356], ["N", "6c", 0, 0, 0.3873]], "relaxed_in": "r²SCAN+rVV10", "starting_structure": "a calculated one from the Alexandria database"}, "ground_state": {"method": "r²SCAN+rVV10", "program": "dft", "energy_above_hull_meV_per_atom": 98, "band_gap_eV": 1.46, "band_gap_with_spin_orbit_eV": 1.46, "magnetic_order": "none"}, "run_times": {"this_property": ["HSE06 single point with band energies, 2 runs (5 atoms): 9 s (49 k-points, bands at 1 k-point) and 11 s (169 k-points, bands at 4 k-points) on 16 vCPUs (AMD EPYC).", "HSE06+SOC single point with band energies (5 atoms, 49 k-points, bands at 1 k-point): 23 s on 16 vCPUs (AMD EPYC).", "Together these used 11 vCPU-minutes."]}}